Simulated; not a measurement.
{"formula": "In4Sb3Se", "space_group": "I-42m", "property": "surface energy and work function", "of": {"face": "(1 1 0)", "terminations": ["In2SbSe, with In2Sb2 at 2.31 Å beneath it as cut", "In2Sb2, with In2SbSe at 2.31 Å beneath it as cut"]}, "method": {"name": "r²SCAN+rVV10 on a slab", "program": "dft", "known_error": "In our r²SCAN tests, work functions were 0.2 eV too low on average and up to 0.7 (37 faces of 16 crystals), and five elements' mean surface energies within 21% of measurement; compounds' are untested."}, "notes": ["The surface stress is rough: in our test on one face of a metal, it went from 0.8 to 1.9 N/m with the mesh and the thickness.", "The cut breaks 5.0 In–Sb (2.84 Å) and 1.7 In–Se (2.77 Å) bonds per nm², for the two new faces together.", "The slab's two sides differ, so its energy and stress are their means, and any pair of numbers is in the order of the terminations.", "The slab is bare and stoichiometric. A learned potential (PET-OMat) chose its cut and starting positions, from which r²SCAN+rVV10 relaxed it, with its middle held. A reconstruction may have been missed, and no other thickness was tried.", "The values leave out spin–orbit coupling."], "caution": "Some of these results are doubtful; see the notes after them.", "values": {"mean_surface_energy_J_per_m2": 0.51, "work_function_eV": [4.05, 4.09], "mean_tensile_surface_stress_averaged_over_directions_N_per_m": 0.7, "outer_atoms_move_out_from_slab_middle_A": [{"In": -0.17, "Se": -0.16, "Sb": 0.24}, {"In": {"least": -0.94, "greatest": -0.73}, "Sb": 0.28}]}, "structure": {"cell": {"a": 6.535, "c": 12.913}, "sites": [["In", "8i", 0.2453, 0.2453, 0.3772], ["Sb", "2a", 0, 0, 0], ["Sb", "4d", 0, 0.5, 0.25], ["Se", "2b", 0, 0, 0.5]], "relaxed_in": "r²SCAN+rVV10", "starting_structure": "a calculated one from the Alexandria database", "slab": {"atoms": 24, "thickness_A": 13.9, "surface_cell": {"a": 7.94, "b": 7.94, "gamma": 108.8}}}, "ground_state": {"method": "r²SCAN+rVV10", "program": "dft", "energy_above_hull_meV_per_atom": 103, "magnetic_order": "none"}, "notes_on_the_results": {"notes": ["Relaxing moves In atoms by up to 1.2 Å, so the values are of a face that has rearranged, and may no longer end as it was cut."]}, "run_times": {"this_property": ["The learned potential PET-OMat, first guess at the structure, which DFT may not use (8 atoms): 10 s on 4 vCPUs (AMD EPYC).", "The learned potential PET-OMat, screening and relaxations of candidate slabs, 4 runs (at most 112 atoms): from 35 s (1 face) to 3.5 min (13 faces) on 16 vCPUs, summing to 6.5 min.", "r²SCAN+rVV10 relaxation in a fixed cell, 6 runs (cell with vacuum): from 42 s (16 atoms, 36 k-points, 6 steps) to 3.4 min (32 atoms, 18 k-points, 20 steps) on 16 vCPUs (AMD EPYC), summing to 10 min.", "r²SCAN+rVV10 single point, 8 runs: from 29 s (8 atoms, 891 k-points) to 2.0 min (48 atoms, 36 k-points, cell with vacuum) on 16 vCPUs, summing to 8.7 min.", "r²SCAN+rVV10 single point, 3 runs: from 32 s (8 atoms, 735 k-points) to 66 s (16 atoms, 432 k-points) on 16 vCPUs (AMD EPYC), summing to 2.3 min.", "r²SCAN+rVV10 single point with band energies (16 atoms, 81 k-points, bands at 20 k-points, cell with vacuum): 51 s on 16 vCPUs (AMD EPYC).", "Together these used 7.5 vCPU-hours.", "These runs were for 6 cuts of its faces together."]}}